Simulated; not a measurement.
{"formula": "Sr2Ir2O7", "space_group": "Imma", "property": "a calculation that gave no result", "of": {"calculation": "magnetocrystalline anisotropy", "settings": {"functional": "r2SCAN", "self-consistent": false}}, "method": {"name": "magnetocrystalline anisotropy, for the crystal as relaxed in r²SCAN", "program": "dft"}, "notes": ["The remaining notes are on the crystal's structure and ground state.", "Without a U, r²SCAN can turn an insulating oxide or halide with moments into a metal.", "The magnetic orders were compared without spin–orbit coupling, which is strong on Ir, and can change which is lowest.", "r²SCAN can give a metal moments that are too large, or that the real one lacks, and can choose the wrong order."], "caution": "The crystal's structure or ground state is in some doubt; see the notes after the results.", "structure": {"cell": {"a": 7.356, "b": 10.234, "c": 7.593}, "sites": [["Sr", "4a", 0, 0, 0], ["Sr", "4c", 0.25, 0.25, 0.25], ["Ir", "4b", 0, 0, 0.5], ["Ir", "4d", 0.25, 0.25, 0.75], ["O", "4e", 0, 0.25, 0.8521], ["O", "8h", 0, 0.0928, 0.2827], ["O", "16j", 0.2028, 0.1174, 0.569]], "relaxed_in": "r²SCAN", "starting_structure": "a guess, made by putting other elements into another crystal's structure, and relaxing or resizing it with learned potentials"}, "ground_state": {"method": "r²SCAN", "program": "dft", "energy_above_hull_meV_per_atom": 0, "magnetic_order": "ferrimagnetic"}, "notes_on_the_results": {"notes": ["The anisotropy is not settled, since the spins' response to spin–orbit coupling could not be solved.", "The remaining notes are on the crystal's structure and ground state.", "Learned potentials relaxed some other structures of this formula and put them higher, and DFT didn't calculate them, so one may still be lower.", "By the formula's charges, its Ir has four 5d electrons, and in an octahedron spin–orbit coupling usually leaves such an ion with no moment (J = 0). So the real crystal may well have no moments on Ir, and no order of them. In our tests K₂OsBr₆ and Ba₂YIrO₆ kept their moments even with the coupling, though both are really non-magnetic (Warzanowski et al., doi:10.1103/PhysRevB.108.125120, 2023; and Hammerath et al., arXiv:1707.06027, 2017)."]}, "run_times": {"this_calculation": ["r²SCAN single point with force-theorem magnetic anisotropy, stopped by an error (22 atoms, 5×5×5 k-mesh, spin-polarised): 49 s on 16 vCPUs (AMD EPYC)."]}}